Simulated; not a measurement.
{"formula": "ZnSnF4", "space_group": "P-1", "property": "dielectric response", "method": {"name": "r²SCAN perturbation theory, at 0 K", "program": "dft", "known_error": "In our tests against measurements, in r²SCAN, electronic permittivities of main-group and closed-shell compounds were typically 4% too high (65 crystals), and static ones from 20 to 40 were 16% off (20, mostly measured at room temperature)."}, "notes": ["The indices and the reflectance, at normal incidence, hold well below the gap and above the vibrations, and the polarisability is by Clausius and Mossotti's relation. A single permittivity is a mean over directions, and the single index and the reflectance follow from the mean electronic permittivity. The principal indices are listed lowest first, and the birefringence is their spread.", "Tensors have x along a and y in the plane of a and b, and a Born tensor is that of the atom at its site's listed position, with a row for each direction of the field. An element's sites are numbered in the structure's order.", "The listed frequencies are harmonic, at Γ and transverse, with each degenerate set given once. Stability away from Γ wasn't calculated.", "The values leave out spin–orbit coupling.", "The remaining notes are on the crystal's structure and ground state.", "The gap of a halide in r²SCAN is typically 25 to 35% too narrow, by our tests."], "values": {"static_permittivity": 29.8, "electronic_permittivity": 3.16, "ionic_permittivity": 26.6, "refractive_index": 1.78, "principal_refractive_indices": [1.728, 1.777, 1.826], "birefringence": 0.098, "reflectance_below_the_gap": 0.078, "electronic_polarisability_Å3_per_formula_unit": 8.17, "static_permittivity_tensor": [[25.1, -8.1, 22.4], [-8.1, 24.6, -10.4], [22.4, -10.4, 39.6]], "electronic_permittivity_tensor": [[3.14, 0.01, 0.05], [0.01, 3.33, -0.03], [0.05, -0.03, 3.01]], "born_charges_e": [{"site": "Zn1", "mean": 2.47, "tensor": [[2.05, 0.14, -0.11], [0.09, 2.66, 0.23], [-0.25, 0.1, 2.72]]}, {"site": "Zn2", "mean": 2.4, "tensor": [[2.58, -0.26, 0.04], [-0.11, 1.98, -0.05], [0.23, -0.02, 2.65]]}, {"site": "Sn", "mean": 3.12, "tensor": [[3.35, -0.13, 0.32], [-0.09, 3.12, -0.11], [0.36, -0.05, 2.9]]}, {"site": "F1", "mean": -1.47, "tensor": [[-1.46, 0.6, -0.38], [0.77, -1.56, -0.18], [-0.43, -0.12, -1.4]]}, {"site": "F2", "mean": -1.43, "tensor": [[-1.91, -0.43, 0.43], [-0.66, -1.14, -0.08], [0.4, -0.14, -1.25]]}, {"site": "F3", "mean": -1.34, "tensor": [[-1.1, -0.17, -0.13], [-0.2, -1.44, 0.48], [-0.11, 0.39, -1.49]]}, {"site": "F4", "mean": -1.31, "tensor": [[-1.19, 0.17, -0.2], [0.19, -1.3, -0.19], [-0.21, -0.12, -1.44]]}], "infrared_active_frequencies_cm-1": [56, 68, 117, 123, 135, 171, 179, 192, 206, 225, 240, 254, 279, 305, 325, 385, 391, 436], "permittivity_that_each_adds": [14.6, 4.45, 1.22, 2.05, 0.08, 0.83, 0.2, 0.17, 0.47, 0.83, 0.23, 0.36, 0.34, 0.18, 0.07, 0.13, 0.36, 0.07], "other_optical_frequencies_cm-1": [54, 94, 121, 131, 140, 167, 201, 214, 247, 257, 283, 292, 331, 424, 486], "highest_polar_longitudinal_frequency_cm-1": 503}, "structure": {"cell": {"a": 5.021, "b": 5.444, "c": 6.663, "alpha": 72.8, "beta": 70.86, "gamma": 89.57}, "sites": [["Zn", "1a", 0, 0, 0], ["Zn", "1e", 0.5, 0.5, 0], ["Sn", "2i", 0.2309, 0.7327, 0.5659], ["F", "2i", 0.0203, 0.9731, 0.3089], ["F", "2i", 0.1816, 0.4533, 0.3058], ["F", "2i", 0.236, 0.3486, 0.88], ["F", "2i", 0.3481, 0.829, 0.8787]], "relaxed_in": "r²SCAN", "starting_structure": "a calculated one from the Alexandria database"}, "ground_state": {"method": "r²SCAN", "program": "dft", "energy_above_hull_meV_per_atom": 19, "magnetic_order": "none"}, "notes_on_the_results": {"notes": ["Of the 26.6 that the ions add to the mean permittivity, 14.6 comes from the vibration at 56 cm⁻¹ (kinetic energy 48% Sn, 30% F and 22% Zn) and 4.45 from that at 68 cm⁻¹ (38% Sn, 36% F and 26% Zn). The polar vibrations' mean frequency, weighted by what each adds and taken over inverse squares, is 67 cm⁻¹.", "The lowest optical vibration's kinetic energy is 95% Sn, and the highest one's 100% F.", "The structure's symmetry forbids piezoelectricity."]}, "run_times": {"this_property": ["r²SCAN DFPT Γ-point phonons, permittivity and Born charges with their ground state (12 atoms, 60 k-points, further k-points of its own for the field's response): 36 s on 16 vCPUs (AMD EPYC)."]}}